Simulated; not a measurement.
{"series": "Ti adatoms on Cu(111), under strain", "what_changes": "the biaxial strain", "about": "These values are gathered from the members' own records, and the series may have further members that aren't given here. A pair of members is compared in the methods that have both. The methods disagree on it if two put it in opposite orders, each by more than any stated margin, and it's otherwise too close to tell if one is within that margin. Signs are counted likewise. A percentage is null where the mean size is within the margin. Agreement between methods doesn't show that they're right.", "quantities": [{"quantity": "barrier for hopping, in the easiest direction, in eV", "methods_and_checks": [{"for": ["3% of biaxial compression", "1.5% of biaxial compression", "1.5% of biaxial tension", "3% of biaxial tension"], "about": "Plane-wave PAW in the DFT code. Sites and paths were searched on a learned potential that was corrected to each member's first method, and were converged in every semilocal one, while any hybrid's values are single points. A barrier for hopping is the highest saddle on the lowest route that was found from the adatom's lowest site to a copy of it, less that site's energy. On flat faces, mostly of metals, r²SCAN+rVV10's barriers have a median error of 26% against 87 measurements, which misses our mark of 20%. No strained, capped, alloyed or partly covered metal was among them."}, {"for": ["no strain"], "about": "Plane-wave PAW in the DFT code. Sites and paths were searched on a learned potential that was corrected to each member's first method, and were converged in every semilocal one, while any hybrid's values are single points. A barrier for hopping is the highest saddle on the lowest route that was found from the adatom's lowest site to a copy of it, less that site's energy. On flat faces, mostly of metals, r²SCAN+rVV10's barriers have a median error of 26% against 87 measurements, which misses our mark of 20%."}], "members": [{"member": "3% of biaxial compression", "r²SCAN+rVV10": 0.005, "PBEsol": 0.005, "RPBE": 0.01}, {"member": "1.5% of biaxial compression", "r²SCAN+rVV10": 0.002, "PBEsol": 0.01, "RPBE": 0.004}, {"member": "no strain", "r²SCAN+rVV10": 0.009, "PBEsol": 0.017, "RPBE": 0.007}, {"member": "1.5% of biaxial tension", "r²SCAN+rVV10": 0.013, "PBEsol": 0.021, "RPBE": 0.008}, {"member": "3% of biaxial tension", "r²SCAN+rVV10": 0.013, "PBEsol": 0.025, "RPBE": 0.012}], "agreement": {"margin": 0.02, "all methods": {"on_each_member's_sign": {"agree": 0, "disagree": 0, "too_close_to_tell": 5}, "on_each_pair's_order": {"agree": 0, "disagree": 0, "too_close_to_tell": 10}}, "PBEsol against r²SCAN+rVV10": {"on_each_member's_sign": {"agree": 0, "disagree": 0, "too_close_to_tell": 5}, "on_each_pair's_order": {"agree": 0, "disagree": 0, "too_close_to_tell": 10}, "mean_difference": 0.0072, "mean_absolute_difference_as_percent_of_the_mean_size": null, "mean_absolute_difference_in_changes_between_members_as_percent_of_their_mean_size": null}, "RPBE against r²SCAN+rVV10": {"on_each_member's_sign": {"agree": 0, "disagree": 0, "too_close_to_tell": 5}, "on_each_pair's_order": {"agree": 0, "disagree": 0, "too_close_to_tell": 10}, "mean_difference": -0.0002, "mean_absolute_difference_as_percent_of_the_mean_size": null, "mean_absolute_difference_in_changes_between_members_as_percent_of_their_mean_size": null}}}, {"quantity": "adsorption energy, in eV", "methods_and_checks": ["Plane-wave PAW in the DFT code. Sites and paths were searched on a learned potential that was corrected to each member's first method, and were converged in every semilocal one, while any hybrid's values are single points. An adsorption energy is from the clean slab and the free atom, and is negative where the atom binds. Against 26 measured adsorption energies of metal atoms, nearly all on metals, r²SCAN+rVV10's median error is 26% (0.53 eV; always guessing the measured median gives 15%), and it binds too strongly in 21. That misses our mark of 10%."], "members": [{"member": "3% of biaxial compression", "r²SCAN+rVV10": -3.387, "PBEsol": -3.841, "RPBE": -2.886}, {"member": "1.5% of biaxial compression", "r²SCAN+rVV10": -3.402, "PBEsol": -3.836, "RPBE": -2.898}, {"member": "no strain", "r²SCAN+rVV10": -3.407, "PBEsol": -3.847, "RPBE": -2.949}, {"member": "1.5% of biaxial tension", "r²SCAN+rVV10": -3.42, "PBEsol": -3.868, "RPBE": -2.93}, {"member": "3% of biaxial tension", "r²SCAN+rVV10": -3.356, "PBEsol": -3.823, "RPBE": -2.859}], "agreement": {"margin": 0.02, "all methods": {"on_each_member's_sign": {"agree": 5, "disagree": 0}, "on_each_pair's_order": {"agree": 3, "disagree": 0, "too_close_to_tell": 7}}, "PBEsol against r²SCAN+rVV10": {"on_each_member's_sign": {"agree": 5, "disagree": 0}, "on_each_pair's_order": {"agree": 3, "disagree": 0, "too_close_to_tell": 7}, "mean_difference": -0.449, "mean_absolute_difference_as_percent_of_the_mean_size": 13.2, "mean_absolute_difference_in_changes_between_members_as_percent_of_their_mean_size": 54.1}, "RPBE against r²SCAN+rVV10": {"on_each_member's_sign": {"agree": 5, "disagree": 0}, "on_each_pair's_order": {"agree": 5, "disagree": 0, "too_close_to_tell": 5}, "mean_difference": 0.49, "mean_absolute_difference_as_percent_of_the_mean_size": 14.4, "mean_absolute_difference_in_changes_between_members_as_percent_of_their_mean_size": 69.6}}}]}